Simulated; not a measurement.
{"formula": "ZrS2", "space_group": "P2_1/m", "property": "Bader charges", "method": {"name": "r²SCAN, with Bader's analysis of the density", "program": "our DFT code", "known_error": "In our tests on over 100 crystals, our DFT code's and VASP's mean charges of an element differed by 0.01 e in the median, and by about 0.3 e at most, in perchlorates, where our DFT code's match a calculation with all the electrons."}, "notes": ["Sites are numbered by element in the order of the structure's list, and are given only where an element's atoms differ by 0.05 e or more.", "A Bader charge is not an oxidation state: in a salt it's usually smaller, and in an alloy it also counts how the atoms share the space.", "Our own script averages the atoms' charges, and gives any maximum of the density on a bond between two like atoms of a non-metal or metalloid to those atoms.", "The remaining notes are on the crystal's structure and ground state.", "The gap in r²SCAN is typically 20 to 30% too narrow, by our tests."], "values": {"mean_charges_e": {"Zr": 2.18, "S": -1.09}, "charges_of_unlike_sites_e": {"S1": -1.13, "S2": -1.04}, "mean_basin_volumes_Å3": {"Zr": 12.7, "S": 24.5}}, "structure": {"cell": {"a": 5.102, "b": 3.85, "c": 6.597, "beta": 107.95}, "sites": [["Zr", "2e", 0.1395, 0.25, 0.2739], ["S", "2e", 0.725, 0.25, 0.4319], ["S", "2e", 0.7326, 0.25, 0.9337]], "relaxed_in": "r²SCAN", "starting_structure": "a calculated one from the Alexandria database"}, "ground_state": {"method": "r²SCAN", "program": "our DFT code", "energy_above_hull_meV_per_atom": 27, "magnetic_order": "none"}, "notes_on_the_results": {"notes": ["The remaining notes are on the crystal's structure and ground state.", "The crystal lies 27 meV per atom above another structure of this formula, one from the Materials Project in space group P-3m1."]}, "run_times": {"this_property": ["Our DFT code, r²SCAN single point with Bader charges (6 atoms, 300 k-points): 11 s on 4 vCPUs (AMD EPYC)."]}}